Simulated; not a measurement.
{"formula": "Li2B10H10", "space_group": "P6_422", "property": "second-order optical susceptibility", "method": {"name": "the symmetry of the structure as r²SCAN relaxed it, within 0.03 Å", "program": "dft", "known_error": "It is exact for that structure, but the relaxation can lose a weak distortion, and can't find one that the starting structure's symmetry forbids."}, "notes": ["It is zero at low frequency, since the point group allows only d₁₄ = −d₂₅, which Kleinman's symmetry forbids there. At higher frequencies d₁₄ needn't be zero.", "The remaining notes are on the crystal's structure and ground state.", "The gap in r²SCAN is typically 20 to 30% too narrow, by our tests."], "structure": {"cell": {"a": 7.033, "c": 14.694}, "sites": [["Li", "6f", 0.5, 0, 0.2446], ["B", "6i", 0.3486, 0.6972, 0], ["B", "12k", 0.1215, 0.4902, 0.2517], ["B", "12k", 0.1245, 0.3925, 0.3668], ["H", "6i", 0.2504, 0.5008, 0], ["H", "12k", 0.0886, 0.2711, 0.6033], ["H", "12k", 0.1931, 0.4626, 0.1823]], "relaxed_in": "r²SCAN", "starting_structure": "a measured one, of the deuterated compound, from the Crystallography Open Database"}, "values": {"powder_d_pm_per_V": 0.0, "largest_d_with_pump_and_harmonic_polarised_alike_pm_per_V": 0.0}, "ground_state": {"method": "r²SCAN", "program": "dft", "energy_above_hull_meV_per_atom": 63, "magnetic_order": "none"}}